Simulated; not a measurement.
{"formula": "CsAmTe2", "space_group": "R-3m", "property": "electric field gradients and quadrupole couplings", "method": {"name": "r²SCAN+rVV10", "program": "dft", "known_error": "In our tests on 74 crystals, none a known magnet or with a U, 83 quadrupole couplings lay typically 10% from the measured ones, but small ones can be far off, and in four salts with nearly degenerate d orbitals Fe's Mössbauer splittings were mostly 1.6 to 3 times too large."}, "notes": ["The gradients are for atoms at rest. Vzz is the tensor's principal value of largest size. A coupling is the size of eQVzz/h, for the isotope's tabulated quadrupole moment Q (Stone, IAEA, INDC(NDS)-0833, 2021).", "Spin–orbit coupling is left out, which can move the gradients at and beside Am and Te. In our tests it moved some heavy elements' by next to nothing, and Bi's in Bi₂Se₃ by over half.", "The gradients are those of the magnetic state, whose order, uneven filling of the orbitals or slight distortion can give a site a gradient or an asymmetry that the structure's symmetry forbids. Where it makes a site's atoms differ, the largest is given. An NQR line leaves out the hyperfine field of that order, which would split it.", "The remaining notes are on the crystal's structure and ground state.", "Nearly all the compounds of Am from which the hull is built are copies of like elements' compounds, so a missing competing phase is likelier than usual.", "A partly filled 5f shell has several states in r²SCAN, and a calculation can end in one that is up to 0.1 eV per atom above the lowest, with another gap and another ranking of the magnetic orders. In our tests, r²SCAN's volumes for metals with moments on americium ran from 4 to 15% too large. In our tests against measurement, r²SCAN bound trivalent americium too weakly, by about 0.8 eV for each Am atom, and tetravalent by 0.4. So it can make americium divalent where it really isn't.", "The ground state's moments on americium are the spins alone, without the orbital moments that spin–orbit coupling brings. In trivalent americium, the usual kind, the orbital moment cancels the spin, so americium may really have no moment.", "DFT can miss strong correlation in the 5f bands of americium, so the real states at the Fermi level may be quite different.", "r²SCAN+rVV10 can give a metal moments that are too large, or that the real one lacks, and can choose the wrong order."], "caution": "Some of these results are doubtful; see the notes after them.", "values": {"sites": {"Cs": {"Vzz_1e21_V_per_m2": -9.17, "asymmetry": 0.0, "Vzz_axis": "along c", "isotope": "133Cs", "quadrupole_coupling_size_MHz": 0.76, "highest_NQR_line_MHz": 0.163}, "Am": {"Vzz_1e21_V_per_m2": null}, "Te": {"Vzz_1e21_V_per_m2": 2.35, "asymmetry": 0.0}}}, "structure": {"cell": {"a": 4.645, "c": 26.256}, "sites": [["Cs", "3a", 0, 0, 0], ["Am", "3b", 0, 0, 0.5], ["Te", "6c", 0, 0, 0.2303]], "relaxed_in": "r²SCAN+rVV10", "starting_structure": "a guess, made by putting other elements into another crystal's structure, with its cell estimated from like compounds, by learned potentials and a fit to DFT's volumes"}, "ground_state": {"method": "r²SCAN+rVV10", "program": "dft", "energy_above_hull_meV_per_atom": 12, "magnetic_order": "ferromagnetic", "kind_of_order_is_decided_in_this_method": false}, "notes_on_the_results": {"notes": ["In 10²¹ V/m², Vzz comes out as +6.54 (asymmetry 0.00) at Am. That isn't given as a value, since the f shell may be partly filled, and this calculation can't be relied on for which of its orbitals are filled.", "At Te, a coarser mesh of k-points may change the gradient by up to a quarter, or by 0.04 × 10²¹ V/m² where it is small.", "The remaining notes are on the crystal's structure and ground state.", "The magnetic order is undecided, since the lowest states are too close to rank with confidence."]}, "run_times": {"this_property": ["r²SCAN+rVV10 single point with electric field gradients, 2 runs (4 atoms, spin-polarised): 52 s (2,916 k-points) and 2.3 min (6,250 k-points) on 16 vCPUs (Intel Xeon)."]}}